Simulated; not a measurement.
{"formula": "La3BO3N2", "space_group": "Pnma", "property": "point defect", "of": {"defect": "N on B's site"}, "method": {"name": "r²SCAN supercell at one k-point, searched from several starting structures in PBEsol, relaxed in VASP, given its energies by single points in our DFT code, corrected for its size, and set against HSE06's band edges", "program": "VASP 6.6.1 for the supercells' structures, with our DFT code for their energies, our DFT code for the band edges and the permittivity, and pydefect 0.10.1 for the correction", "known_error": "This sort of defect wasn't checked systematically, but donors' levels deeper than 0.1 eV were 0.4 eV from measured ones on average, and anion vacancies' 0.6 eV; formation energies were 0.5 eV off for Schottky and Frenkel pairs, nearly all in halides, and a like calculation of neutral oxygen vacancies was 0.8 eV off. All those tests but the oxygen vacancies' had VASP's energies for the supercells, and not our DFT code's. The cells weren't relaxed again in our DFT code, which would usually change the energies only slightly. A capture's relaxation and emission peak are more sensitive to that."}, "notes": ["Charges from +2 to 0 were calculated, in a supercell of 108 atoms whose images lie 11.0 Å apart. There, at one mean-value k-point, away from Γ, VASP relaxed nine defect structures with PBEsol, and then, with r²SCAN, the best at each charge that the defect held. A relaxation stops, often at its first step in the second functional, once it is predicted to gain under 4 meV more in the first or 8 meV in the second, and that gain is counted. One that runs out of steps may have up to 50 meV left. The size correction (after Kumagai and Oba) uses a static permittivity of 23 to 28 by axis.", "N₂ and O₂ are taken as no richer than at 1000 K and 1 bar, and all else is at 0 K.", "Only the nearest neighbours are listed, so longer bonds may be left out.", "The remaining notes are on the crystal's structure and ground state.", "The gap in r²SCAN is typically 20 to 30% too narrow, by our tests."], "caution": "Some of these results are doubtful; see the notes after them.", "structure": {"cell": {"a": 12.721, "b": 3.706, "c": 11.029}, "sites": [["La", "4c", 0.1146, 0.25, 0.1101], ["La", "4c", 0.1275, 0.25, 0.7253], ["La", "4c", 0.3844, 0.25, 0.9172], ["B", "4c", 0.2902, 0.25, 0.4181], ["O", "4c", 0.4032, 0.25, 0.4211], ["O", "4c", 0.4464, 0.25, 0.7102], ["O", "4c", 0.4668, 0.25, 0.1102], ["N", "4c", 0.2329, 0.25, 0.5319], ["N", "4c", 0.2384, 0.25, 0.3002]], "relaxed_in": "r²SCAN", "starting_structure": "a calculated one from the Materials Project"}, "values": {"host_band_gap_eV": 2.15, "stable_charges": [2, 0], "further_charges_may_be_stable": true, "transition_levels": [{"charges": "+2/0", "above_valence_band_eV": 1.1, "below_conduction_band_eV": 1.05}], "formation_energy_with_fermi_level_at_valence_band_top_eV": {"+2": 2.03, "+1": 3.38, "0": 4.24}, "formation_energy_with_fermi_level_in_mid_gap_eV": 4.18, "growth_for_these_energies": {"favours_the_defect": "most", "chemical_potentials_from_elements_at_0_K_eV": {"N": -1.03, "B": -1.73}, "in_equilibrium_with": ["the phases into which the crystal would decompose, in its place", "N₂ gas at 1000 K and 1 bar", "solid BN from the Materials Project"]}, "opposite_growth": {"chemical_potentials_from_elements_at_0_K_eV": {"N": -2.24, "B": -0.52}, "in_equilibrium_with": ["the phases into which the crystal would decompose, in its place", "solid BN from the Materials Project", "solid La₆BO₆N₃ from the Materials Project", "solid LaB₆ from the Materials Project", "solid La₂O₃ from the Materials Project"], "adds_to_formation_energy_eV": 2.41}, "capture_of_a_carrier": {"charge_before": 1, "captures": "electron", "zero_phonon_line_eV": 1.29, "relaxation_energy_eV": 1.08, "mean_phonon_energy_meV": 83, "huang_rhys_factor": 13.0, "classical_barrier_to_nonradiative_capture_eV": 0.01, "emission_peak_if_radiative_eV": null, "emission_width_at_300_K_eV": null}}, "ground_state": {"method": "r²SCAN", "program": "our DFT code", "energy_above_hull_meV_per_atom": 7, "magnetic_order": "none"}, "notes_on_the_results": {"notes": ["Aligned by the mean electrostatic potential, HSE06's valence-band top lies 0.52 eV below r²SCAN's, and its conduction-band bottom 0.13 eV above r²SCAN's, whose gap is 1.50 eV with the supercell's settings. Unless it is said below, a deep level stays put while those edges move, so its depth changes by that edge's shift.", "The formation energies and levels are from single points in our DFT code with r²SCAN, at the same k-point, on the structures that VASP relaxed: the perfect cell's and the defect's at charges of +2, +1 and 0. The elements' energies are our DFT code's too, as the chemical potentials are. The structures, the spins, the orbitals that decide which states count and the relaxation that follows a capture are VASP's. So are r²SCAN's own gap and band edges above.", "The level (+2/0) takes more than one electron at once (negative U), and there the charge +1 lies 0.25 eV higher.", "At a charge of +2, it has 2 N at 1.29 Å and 1 O at 1.43 Å, where B had 1 O at 1.44 Å and 2 N at 1.45 Å. At a charge of 0, it has 2 N at 1.31 Å, where B had 1 O at 1.44 Å and 2 N at 1.45 Å (of which 1 O is now 2.49 Å away), and lies 0.6 Å off the site.", "These energies put the crystal 7 meV per atom above its competing phases of other formulas, which is within the functional's error, so it is taken as level with them, which narrows the chemical potentials' range or fixes them.", "At a charge of +1 the defect can capture an electron from the conduction-band bottom, which frees 1.29 eV. The atoms then move, by 2.7 amu^½ Å in mass-weighted distance, and give 1.08 eV to phonons, so the emission peaks at 0.21 eV. Of that relaxation, 0.25 eV is the correction for the cell's size, mostly for the ions' polarisation beyond it. The motion and its forces are only those within the cell. By the forces that set off that motion, the phonons' mean energy is 83 meV, and so the Huang–Rhys factor is 13. That makes the band 0.71 eV wide at half its height in the cold, and 0.74 eV at 300 K. The two states' parabolas cross 0.01 eV up, which is the classical barrier to capture without light. Any error in HSE06's gap passes into these energies. This capture is at the level (+1/0), 0.86 eV above the valence-band top and 1.29 eV below the conduction-band bottom. That isn't among the levels above, since the state at a charge of +1 misses being stable by 0.25 eV where it comes nearest. In that state, with one unpaired electron and 81% of the atoms' spin on three N, it has 2 N at 1.26 Å, where B had 1 O at 1.44 Å and 2 N at 1.45 Å (of which 1 O is now 2.36 Å away), and lies 0.5 Å off the site. Stiff modes rule the phonons' mean energy, so the Huang–Rhys factor is a lower bound. By these energies so much of what the capture frees goes to phonons that it would hardly give light, so its peak and width are only for information. In our tests in GaN, this method's emission peaks were 0.15 to 0.9 eV too low.", "Much of the conduction-band bottom lies on La, whose 4f levels r²SCAN misplaces, so the defect's levels are less sure than usual. No run was made at a negative charge, since the search stops where PBEsol shows no level of the defect's own for more electrons, so such a state isn't ruled out."]}, "run_times": {"this_property": ["Our DFT code, r²SCAN single point (36 atoms, 20 k-points): 28 s on 4 vCPUs (AMD EPYC).", "Our DFT code, HSE06 single point (36 atoms, 32 k-points): 4.6 min on 32 vCPUs (AMD EPYC).", "Our DFT code, r²SCAN single point with band energies (36 atoms, 48 k-points, bands at 4 k-points): 15 s on 16 vCPUs (AMD EPYC).", "Our DFT code, r²SCAN DFPT Γ-point phonons, permittivity and Born charges with their ground state (36 atoms, 60 k-points, further k-points of its own for the field's response): 5.7 min on 16 vCPUs (AMD EPYC).", "pydefect, finite-size charge corrections, 8 runs: 2 to 5 s each on 4 vCPUs, summing to 26 s.", "Our DFT code, r²SCAN single point, 4 runs (108 atoms, 1 k-point): from 1.7 min to 2.5 min (charged cell) on 4 vCPUs (Intel Xeon), summing to 8.7 min.", "Its runs, timed or not, include those on the perfect crystal, and any on an element, but not those behind its hull of competing phases."]}}